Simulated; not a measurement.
{"property": "capture of carriers at a defect's level", "host": "hexagonal La₂O₃", "formula": "La2O3", "space_group": "P-3m1", "defect": "Ni on a site of La", "symbol": "Ni_La", "level": "(-1/-2)", "method": "Every value is calculated by DFT, and not measured, in our plane-wave PAW DFT code. Each is under its method's name: the screened hybrid HSE06; DD-r²SCAN, which is r²SCAN with a share of 1/ε∞ = 0.225 of unscreened exact exchange; the middle-range hybrid HISS; or plain r²SCAN, whose gap is too narrow. The cell has 120 sites, on r²SCAN's lattice, with one mean-value k-point and smooth cutoffs centred on 510 eV (HSE06 and HISS) and 540 eV (DD-r²SCAN and r²SCAN). Each charge's start came from a search of many sites, shapes and spins in r²SCAN and HSE06. HSE06 relaxed those starts. To find two states that a downhill path joins, one charge's structure is then given the other charge and relaxed. Each method relaxed both states at those spins, and followed each along the line through the minima, with closed shells kept unpolarised. Lower electronic states were searched for at both minima's structures, and not at the other points. The points take a looser SCF tolerance than the default, which moved a test's energy by under 0.2 meV. Where the carrier leaves its orbital on the defect, the difference of the two curves is extended as a straight line. Levels have Kumagai and Oba's correction (Phys. Rev. B 89, 195205), and count from that method's own band edges. The ions beyond the cell are added, as a second vibration that a point charge displaces, to the relaxation energies, Huang–Rhys factors, light, barriers and cross-sections. Cross-sections follow Alkauskas, Yan and Van de Walle (Phys. Rev. B 90, 075202), on each method's anharmonic curves. All take HSE06's electron–phonon coupling with the bands within 26 meV of the edge, uncorrected for the cell's charge, and a point charge's Sommerfeld factor at HSE06's harmonic mean mass. That analysis is by our own code. There is no spin–orbit coupling, dispersion term, vibrational entropy or narrowing of the gap by vibrations.", "lab_check": {"result": "This kind missed most of the marks that were set before it was compared with measurements. Only its levels passed. The figures are HSE06's, mostly for Si, Ge and GaN, and no gate oxide or silicon nitride was checked.", "levels": "Passed in HSE06 and DD-r²SCAN, and missed in the other two. 55 of 57 were found, and missed by 0.13 eV on average (10% of the gap), and by up to 0.67. DD-r²SCAN's missed by 0.13, HISS's by 0.18 and r²SCAN's by 0.28. Differences within a host missed by 0.14 eV, which is 90% of their mean size, though those over 0.2 eV had the right sign in 93% of pairs. The only three in oxides (Ga₂O₃ and ZnO) were all about 0.4 eV too shallow (34 to 71% of their depth). HSE06's gaps of GaN and AlN are 8% too narrow, and the other hybrids' 5 to 16% too wide. Oxides' gaps may be further off.", "relaxation_energies": "Missed. 20 were too large by 0.17 eV on average (53% of the measured mean), as an offset and not a factor, and the other hybrids' were larger still. In GaN about 0.07 eV of that comes from how the measured ones are defined. Changes within a host were good to 28%, and those over 0.1 eV had the right sign in 96% of pairs. Ten phonon energies were 37% too low, largely as they leave out the ions beyond the cell.", "light": "Missed. All 16 energies were too low, by 0.45 eV on average (17%; DD-r²SCAN's missed by 12% and HISS's by 11%) and by up to 1.3 in ZnO, though changes over 0.2 eV within a host all had the right sign. Ten widths in GaN were within 11% on average, but their order was unreliable.", "cross_sections": "Missed badly. 30 of 44 got a value. The 16 that release under three times their relaxation energy were off by a median factor of 10, and by up to 10⁵. The other 14 were off by a median factor of about 6,000, and by up to 10¹⁰ or more, nearly all too low, as were all 7 at attractive centres.", "barriers": "Missed. The cross-sections' own had a value for only 11, which missed by 0.02 eV on average, or as much as their size. Of the 16 classical barriers on the curves, 8 were under 0.1 eV, and the rest were 0.12 to 2.3 eV. So a high barrier or a small cross-section here doesn't show that the real capture is slow."}, "known_error": "A random sample, of 69 levels of 25 defects, was repeated in HSE06 in a cell about twice as large, at one k-point. In gaps over 2 eV the levels moved by 0.3% of the gap on average, the relaxation energies by 1.5% of their mean and the barriers by 5% of theirs. In narrower gaps those were 1.3%, 7% and 27%, the last mostly in a few cases. Cross-sections typically moved under twofold, but at worst by over 10⁵ (in Ge). By the later, fuller set of those repeats, about one in nine distances between the minima, and one in seven Huang–Rhys factors, moved by 10% or more. Searching 26 crossings in all coordinates changed their barriers by about 20% of their mean, and lowered 5 by over 0.1 eV. In a small cell, VASP's HSE06 repeated 172 sums of the two relaxation energies to 0.3% of their mean in the wider gaps, and to 0.5% in the narrower. In one more it ended in another electronic state, and was 55% higher. A barrier that rests on an extended curve is rough. Searching 47 defects again, with three times the random moves, found a state that was over 0.1 eV lower at 5 of their 154 stable charges (3%), all in oxides.", "definitions": "Q is the mass-weighted distance along the straight line from the higher charge's minimum (x = 0) to the lower's (x = 1). A charge's relaxation energy is its energy at the other's structure above its own minimum. Its phonon energy is from the cell's curvature along Q about that minimum, and its Huang–Rhys factor counts the phonons in its relaxation. A barrier on the curves is the least classical energy at which the two states meet, with the carrier at its band's edge. Tunnelling or a crossing off the line can make a real activation energy far lower, and a repulsive centre's field adds to it. Marcus's is (released − λ)²/4λ, for the mean relaxation energy λ, where the two are within twofold. A capture is inverted if it releases more than the final charge's relaxation energy. Light's energies are vertical ones, between the level and that band's edge. They're given where they lie in the gap and both charges keep the carrier on the defect, and don't show that it glows. A width is at half height, for a Gaussian. It takes one vibration along the line for all those in the cell, and so is narrower than they would give wherever soft and stiff ones both take part. A cross-section is for direct capture by many phonons alone, into one final structure, and is the coefficient over √(3kT/m), with the density-of-states mass. It leaves out capture through excited or hydrogen-like states, other vibrations, Auger capture and light, so a real one can be far larger. The carrier is taken to be in its band, though many oxides trap holes by themselves. A host's atom between the sites, with an empty site beside it, has sometimes just swung aside by about 1 Å, with its bonds whole. A small v is a vacancy.", "notes_with_values_in_HSE06_unless_they_name_another_method": ["In this host HSE06 traps a hole with no defect, about 0.29 eV from its band's edge. So a defect binds one only by as much as its level is deeper than that.", "Some of these results are doubtful; see the notes after them."], "band_gap_eV": {"HSE06": 5.24, "DD-r²SCAN": 6.03, "HISS": 5.89, "r²SCAN": 4.23}, "level_above_valence_band_eV": {"HSE06": 3.56, "DD-r²SCAN": 4.44, "HISS": 4.2, "r²SCAN": 2.78}, "distance_between_the_minima_u½Å": {"HSE06": 7.8, "DD-r²SCAN": 7.78, "HISS": 7.56, "r²SCAN": 7.99}, "longest_move_of_an_atom_Å": {"HSE06": 0.87, "DD-r²SCAN": 0.88, "HISS": 0.85, "r²SCAN": 0.91}, "part_of_each_relaxation_energy_from_ions_beyond_the_cell_eV": 0.31, "states": [{"charge": -1, "net_spin_μB": 2, "structure_in_HSE06": "One Ni lies 0.78 Å from a 7-fold site of La, with 4 O at 2.00 to 2.02 Å.", "relaxation_energy_eV": {"HSE06": 1.4, "DD-r²SCAN": 1.52, "HISS": 1.53, "r²SCAN": 1.23}, "phonon_energy_meV": {"HSE06": 30, "DD-r²SCAN": 31, "HISS": 31, "r²SCAN": 29}, "Huang_Rhys_factor": {"HSE06": 42.0, "DD-r²SCAN": 44.0, "HISS": 44.0, "r²SCAN": 37.0}}, {"charge": -2, "net_spin_μB": 1, "structure_in_HSE06": "One Ni lies between the sites, with 3 O at 1.94 to 2.10 Å and 4 La at 3.08 to 3.24 Å. A 7-fold site of La is empty, 1.17 Å from the Ni.", "relaxation_energy_eV": {"HSE06": 1.61, "DD-r²SCAN": 1.65, "HISS": 1.7, "r²SCAN": 1.43}, "phonon_energy_meV": {"HSE06": 17, "DD-r²SCAN": 18, "HISS": 18, "r²SCAN": 18}, "Huang_Rhys_factor": {"HSE06": 80.0, "DD-r²SCAN": 79.0, "HISS": 83.0, "r²SCAN": 68.0}}], "electron_capture": {"reaction": "Ni_La(-1) + e⁻ → Ni_La(-2)", "centre": "repulsive", "energy_released_eV": {"HSE06": 1.68, "DD-r²SCAN": 1.6, "HISS": 1.69, "r²SCAN": 1.45}, "barrier_rests_on_an_extended_curve_in": "r²SCAN", "barrier_on_the_curves_eV": {"HSE06": 0.0, "DD-r²SCAN": 0.0, "HISS": 0.0, "r²SCAN": 0.0}, "Marcus's_barrier_eV": {"HSE06": 0.0, "DD-r²SCAN": 0.0, "HISS": 0.0, "r²SCAN": 0.0}, "emitted_light_eV": {"HSE06": 0.06}, "absorbed_light_that_frees_the_carrier_eV": {"HSE06": 3.07, "DD-r²SCAN": 3.11, "HISS": 3.22, "r²SCAN": 2.68}, "direct_multiphonon_cross_section_at_300_K_cm²": {"HSE06": 4.2e-15, "DD-r²SCAN": 4.6e-15, "HISS": 4.2e-15, "r²SCAN": 5e-15}, "its_range_among_the_hybrids_in_decades": 0.0, "in_HSE06": {"coupling_eV_per_u½Å": 0.02, "coupling_taken_at": "Ni_La(-2)", "Sommerfeld_factor_at_300_K": 0.052, "coefficient_at_300_K_cm³_per_s": 4.8e-08, "cross_section_cm²": {"150 K": 2.1e-15, "450 K": 5.1e-15}, "its_activation_energy_near_300_K_eV": 0.02}}, "hole_capture": {"reaction": "Ni_La(-2) + h⁺ → Ni_La(-1)", "centre": "attractive", "energy_released_eV": {"HSE06": 3.56, "DD-r²SCAN": 4.44, "HISS": 4.2, "r²SCAN": 2.78}, "barrier_rests_on_an_extended_curve_in": "HSE06", "barrier_on_the_curves_eV": {"DD-r²SCAN": "not found, as too few points count", "HISS": "not found, as too few points count"}, "Marcus's_barrier_eV": {"HSE06": 0.7, "DD-r²SCAN": 1.29, "HISS": 1.04, "r²SCAN": 0.39}, "emitted_light_eV": {"HSE06": 2.17, "DD-r²SCAN": 2.92, "HISS": 2.67, "r²SCAN": 1.55}, "its_width_at_0_K_eV": {"HSE06": 0.39, "DD-r²SCAN": 0.4, "HISS": 0.41, "r²SCAN": 0.38}, "absorbed_light_that_frees_the_carrier_eV": {"HSE06": 5.18, "r²SCAN": 4.2}, "doubts_on_the_cross_section": "An attractive centre often captures much faster through its hydrogen-like states.", "direct_multiphonon_cross_section_at_300_K_cm²": {"HSE06": "under 1e-24", "r²SCAN": 1.9e-22}, "in_HSE06": {"coupling_eV_per_u½Å": 0.0081, "coupling_taken_at": "Ni_La(-1)", "Sommerfeld_factor_at_300_K": 17.0}}, "agreement_between_methods": {"the_level_lies": {"in the gap's upper half": "HSE06, DD-r²SCAN, HISS and r²SCAN"}, "the_lower_barrier_on_the_curves_is": {"the electron's": "HSE06 and r²SCAN"}, "the_electron's_capture_is": {"inverted": "HSE06 and r²SCAN", "not inverted": "DD-r²SCAN and HISS"}, "the_hole's_capture_is": {"inverted": "HSE06, DD-r²SCAN, HISS and r²SCAN"}, "range_of_λ_among_the_hybrids_as_percent_of_its_mean": 7}, "atoms_in_HSE06": {"orbital_that_takes_the_carrier": "By Löwdin's projections at x = 0.5 and one k-point, which can make like atoms differ, it has 88% on Ni1 (mostly d), and 0% on the half of the atoms that is furthest from the defect.", "bonds_and_near_distances_that_change_most_Å_from_-1_to_-2": ["O3–Ni1 2.022 → 3.364", "La6–Ni1 3.901 → 3.243", "La5–Ni1 3.895 → 3.237", "La3–Ni1 3.313 → 3.080", "La1–Ni1 3.306 → 3.079", "O3–La4 2.437 → 2.266"], "columns": "atom | place at x = 0, in Å from the defect's middle | move to x = 1, in Å | moments at x = 0 and 1, in μB | Bader charges likewise", "nearest_atoms": ["Ni1 | 0.00 0.00 0.00 | -0.74 -0.46 0.00 | 1.75 0.96 | 1.27 0.66", "O1 | 0.01 0.00 -2.00 | 0.00 -0.02 0.10 | 0.07 0.04 | -1.37 -1.38", "O2 | 0.05 -2.02 0.08 | -0.03 -0.23 0.03 | 0.04 0.00 | -1.38 -1.36", "O3 | 1.78 0.95 0.09 | 0.39 0.26 -0.01 | 0.04 0.00 | -1.38 -1.37", "O4 | -1.76 1.00 0.08 | -0.15 0.09 0.03 | 0.04 0.00 | -1.39 -1.36", "La1 | -1.99 1.13 -2.38 | 0.02 -0.02 0.04 | 0.00 -0.01 | 2.13 2.11", "La2 | 2.02 1.11 -2.38 | -0.01 0.01 0.13 | 0.00 0.00 | 2.13 2.12", "La3 | 0.03 -2.30 -2.38 | -0.02 0.00 0.04 | 0.00 -0.01 | 2.13 2.11", "O5 | 0.02 2.59 2.36 | 0.01 0.01 0.03 | 0.00 0.00 | -1.45 -1.45", "O6 | -2.23 -1.32 2.38 | 0.04 0.03 -0.03 | 0.00 0.02 | -1.45 -1.45", "La4 | 1.91 3.29 0.76 | 0.03 0.07 -0.01 | 0.01 0.00 | 2.14 2.12", "La5 | -3.82 -0.05 0.77 | -0.05 -0.01 -0.01 | 0.00 0.00 | 2.14 2.11", "La6 | -1.90 -3.32 0.76 | -0.05 -0.05 -0.01 | 0.01 0.00 | 2.14 2.11"]}, "curves_in_HSE06": {"columns": "x | Q in u½Å | the cell's energy in eV above its own minimum, of Ni_La(-1) | of Ni_La(-2). Brackets mark a point that the curve leaves out, as one charge's electrons are changing their state there or before it, and a dash one that wasn't obtained.", "points": ["-0.41 | -3.18 | 2.697 | –", "-0.34 | -2.63 | 1.474 | –", "-0.25 | -1.93 | 0.614 | –", "-0.21 | -1.66 | 0.413 | (1.985)", "0.00 | 0.00 | 0.000 | 1.305", "0.12 | 0.97 | 0.060 | 1.092", "0.25 | 1.95 | 0.164 | 0.883", "0.38 | 2.92 | 0.274 | 0.668", "0.50 | 3.90 | 0.389 | 0.461", "0.62 | 4.87 | 0.517 | 0.276", "0.75 | 5.85 | 0.668 | 0.129", "0.88 | 6.82 | 0.855 | 0.034", "1.00 | 7.80 | 1.087 | 0.000", "1.26 | 9.80 | 1.731 | 0.156", "1.50 | 11.69 | 2.574 | 0.607", "1.75 | 13.68 | (3.644) | 1.389", "2.04 | 15.88 | – | 2.569"]}, "host_crystal": {"primitive_cell_Å": ["3.9352 0.0000 0.0000", "-1.9676 3.4080 0.0000", "0.0000 0.0000 6.1270"], "supercell_matrix": [[2, 4, 0], [2, -2, 0], [-1, -2, -2]], "nearest_image_Å": 13.6, "means_over_directions_in_r²SCAN": {"optical_permittivity": 4.45, "static_permittivity": 26.2, "mean_longitudinal_optical_phonon_meV": 64}, "masses_of_one_band_and_valley_in_HSE06": {"electron": {"density_of_states": 1.0, "harmonic_mean": 1.0}, "hole": {"density_of_states": 2.3, "harmonic_mean": 1.9}}}, "notes_on_the_results": {"notes_with_values_in_HSE06_unless_they_name_another_method": ["This Ni_La(-2) lies 0.08 eV above the lowest that was found at that charge, and so is metastable. The level between the two charges' lowest states is at 3.48 eV from the valence band's edge.", "In Ni_La(-2), Ni has left its site.", "In HSE06, DD-r²SCAN, HISS and r²SCAN an atom moves by over 0.6 Å, so one straight vibration describes the change only roughly.", "In r²SCAN the carrier changes its orbital on the defect between the minima. The curves keep to one orbital, so barriers beyond that change are less sure."]}, "run_times": ["HSE06 relaxation and search for lower electronic states in our DFT code, 4 runs (120 atoms): 38 to 60 s each on one H100.", "HSE06 in our DFT code: both charges' relaxations, the points of both curves, and the searches for lower electronic states (120 atoms): 377 s on one H100.", "HSE06 relaxation of the perfect supercell, and band edges in the primitive cell, in our DFT code (120 atoms): 19 s on one H200.", "HSE06 electron–phonon couplings with the band edges in our DFT code (120 atoms): 296 s on one H100.", "DD-r²SCAN in our DFT code: both charges' relaxations, the points of both curves, and the searches for lower electronic states (120 atoms): 476 s on one H100.", "DD-r²SCAN relaxation of the perfect supercell, and band edges in the primitive cell, in our DFT code (120 atoms): 19 s on one H200.", "HISS in our DFT code: both charges' relaxations, the points of both curves, and the searches for lower electronic states (120 atoms): 438 s on one H100.", "HISS relaxation of the perfect supercell, and band edges in the primitive cell, in our DFT code (120 atoms): 31 s on one H200.", "r²SCAN in our DFT code: both charges' relaxations, the points of both curves, and the searches for lower electronic states (120 atoms): 1,911 s on 32 vCPUs (AMD EPYC 9755).", "r²SCAN relaxation of the perfect supercell, and band edges in the primitive cell, in our DFT code (120 atoms): 18 s on 32 vCPUs (AMD EPYC)."]}